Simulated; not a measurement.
{"formula": "RbCdRuCl6", "space_group": "C2", "property": "orbital make-up of the electronic states", "method": {"name": "r²SCAN+rVV10, with Löwdin's projections of the states", "program": "our DFT code", "known_error": "In our tests on 61 crystals, our DFT code and VASP agreed within 0.05 eV on a centre and 1 point on a share nine times in ten, but another choice of orbitals often changes a share by 10 to 60% of itself, and typically moves a centre by 0.1 eV, or by 0.3 for an early metal's d and 0.7 for a metal's p."}, "notes": ["Our DFT code projects the states on free atoms' orbitals, made orthogonal by Löwdin's method, and our own script averages over energy, so counts and shares are approximate.", "A shell's centre is the mean energy of the middle 80% of its filled states, over all its element's atoms, and its marks are the means around their 10% and 90% points. Its count includes its share of the bonds, so a formally empty shell has one too.", "In our tests against measurement (in arXiv:1505.05245 and arXiv:2007.11150), r²SCAN put the d states of Zn and Cd 1.6 to 3.2 eV too high.", "Energies are from the valence-band top, and states are counted down to −12 eV, or −17 for Rb 4p, Cd 4d and Cl 3p. A shell may have gaps between its marks, so its centre is a mean and needn't be a level. Weight in a distant band can pull a mark far out, and the centre too.", "The shares of the highest filled and the lowest empty state are means over any states that are degenerate with them. Those within 0.3 eV can differ, since a flatter band nearby can outweigh that state.", "The rest of the states lies in shells that aren't named, such as most elements' outer s, or in no orbital, as between the atoms. Most metals' empty p shells aren't projected on, so their neighbours' counts and shares take in part of that weight.", "These states are calculated without spin–orbit coupling, which would split Rb 4p.", "The remaining notes are on the crystal's structure and ground state.", "Without a U, the gap in r²SCAN+rVV10 of a compound with moments on an open d shell can be several times too narrow.", "r²SCAN+rVV10 can choose the wrong magnetic order, or give one to a crystal that really has none."], "caution": "The crystal's structure or ground state is in some doubt; see the notes after the results.", "structure": {"cell": {"a": 15.562, "b": 11.151, "c": 6.57, "beta": 114.34}, "sites": [["Rb", "2a", 0, 0, 0], ["Rb", "2b", 0, 0.4689, 0.5], ["Cd", "4c", 0.2464, 0.815, 0.7226], ["Ru", "4c", 0.2479, 0.1514, 0.7681], ["Cl", "4c", 0.1464, 0.2832, 0.8486], ["Cl", "4c", 0.1483, 0.166, 0.3833], ["Cl", "4c", 0.1524, 0.6558, 0.843], ["Cl", "4c", 0.1528, 0.5059, 0.2863], ["Cl", "4c", 0.1533, 0.9915, 0.7958], ["Cl", "4c", 0.1584, 0.805, 0.2876]], "relaxed_in": "r²SCAN+rVV10", "starting_structure": "a calculated one from the Alexandria database"}, "values": {"filled_shells": {"Rb 4p": {"electrons_per_atom": 6.0, "centre_eV": -10.16, "lower_mark_eV": -10.2, "upper_mark_eV": -10.1}, "Cd 4d": {"electrons_per_atom": 10.0, "centre_eV": -7.98, "lower_mark_eV": -8.1, "upper_mark_eV": -7.4}, "Ru 4d": {"electrons_per_atom": 6.5, "centre_eV": -2.32, "lower_mark_eV": -4.9, "upper_mark_eV": -0.1}, "Cl 3p": {"electrons_per_atom": 5.5, "centre_eV": -3.23, "lower_mark_eV": -5.0, "upper_mark_eV": -1.7}}, "shares_within_0.3_eV_of_the_valence_band_top_percent": {"Ru 4d": 72, "Cl 3p": 25, "the rest": 3}, "shares_within_0.3_eV_of_the_conduction_band_bottom_percent": {"Ru 4d": 78, "Cl 3p": 19, "the rest": 3}, "shares_of_the_highest_filled_state_percent": {"Ru 4d": 70, "Cl 3p": 28, "the rest": 1}, "shares_of_the_lowest_empty_state_percent": {"Ru 4d": 76, "Cl 3p": 19, "the rest": 4}, "other_spins_edge_below_the_valence_band_top_eV": 0.35, "other_spins_edge_above_the_conduction_band_bottom_eV": 1.35, "top_and_bottom_have_opposite_spins": false}, "ground_state": {"method": "r²SCAN+rVV10", "program": "our DFT code", "energy_above_hull_meV_per_atom": 48, "magnetic_order": "ferromagnetic", "kind_of_order_is_decided_in_this_method": false}, "notes_on_the_results": {"notes": ["The highest energy at which Rb 4p holds most of the states is −10.08 eV, and the next band begins 1.95 eV above that.", "The remaining notes are on the crystal's structure and ground state.", "The crystal's relaxation began in space group P312 with 9 atoms in the primitive cell, and didn't keep that symmetry.", "The ground state leaves out spin–orbit coupling, which is strong on Ru, and can change or remove the moments, and with them the order and any gap."]}, "run_times": {"this_property": ["Our DFT code, r²SCAN+rVV10 single point with density of states (36 atoms, 48 k-points, 245-point k-mesh for the density of states, spin-polarised): 26 min on 16 vCPUs (Intel Xeon)."]}}